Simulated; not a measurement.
{"formula": "Be4Si2O7(OH)2", "space_group": "Cmc2_1", "property": "relaxed structure and ground state", "method": {"name": "RPBE", "program": "dft", "in_general": "The crystal is relaxed with density functional theory in a plane-wave PAW code, using RPBE, a GGA functional, with spin. DFT starts from a learned potential's guess (PET-MAD or PET-OMat) where that lies near the starting structure, and from the starting structure too where the guess goes far. A few collinear magnetic orders are tried wherever a moment survives, and the relaxation keeps the starting symmetry unless such an order lowers it. All this is at 0 K, for perfectly ordered crystals, without zero-point energy, spin–orbit coupling, a Hubbard U or long-range dispersion forces."}, "values": {"volume_Å3_per_atom": 9.58, "density_g_per_cm3": 2.43, "formation_energy_eV_per_atom": -2.317, "band_gap_eV": 5.78, "least_direct_gap_eV": 5.9, "magnetic_order": "none"}, "structure": {"cell": {"a": 8.888, "b": 15.697, "c": 4.668}, "sites": [["Be", "8b", 0.1751, 0.0512, 0], ["Be", "8b", 0.1756, 0.281, 0.4943], ["H", "4a", 0, 0.1277, 0.8089], ["H", "4a", 0, 0.2045, 0.2953], ["Si", "8b", 0.1761, 0.3845, 0.9963], ["O", "4a", 0, 0.082, 0.9489], ["O", "4a", 0, 0.2497, 0.4371], ["O", "4a", 0, 0.4106, 0.9433], ["O", "8b", 0.2121, 0.2917, 0.8412], ["O", "8b", 0.2156, 0.0424, 0.3468], ["O", "8b", 0.2157, 0.3748, 0.3402]], "relaxed_in": "RPBE", "starting_structure": "a measured one from the Crystallography Open Database", "before_relaxation": {"space_group": "Cmc2_1", "cell": {"a": 8.713, "b": 15.268, "c": 4.568}, "sites": [["Be", "8b", 0.1726, 0.0525, 0], ["Be", "8b", 0.1736, 0.2798, 0.4947], ["H", "4a", 0, 0.1325, 0.7968], ["H", "4a", 0, 0.2006, 0.2641], ["Si", "8b", 0.1749, 0.3859, 0.9978], ["O", "4a", 0, 0.0876, 0.9416], ["O", "4a", 0, 0.2447, 0.4315], ["O", "4a", 0, 0.4153, 0.9354], ["O", "8b", 0.2062, 0.2909, 0.845], ["O", "8b", 0.2095, 0.043, 0.3503], ["O", "8b", 0.2101, 0.3757, 0.3438]]}}, "measured": ["Measured at an unlisted temperature: a = 8.713 Å, b = 15.268 Å and c = 4.568 Å (Downs and Ross, American Mineralogist 72, 979, 1987; COD 9001104). The relaxed volume is 7.2% larger. In the measured cell, the relaxed fractional coordinates put every atom but H within 0.10 Å of its measured place, and every H within 0.16 Å. A measured place of H is often rough, above all where it was found with X-rays, which hardly see H and put it too near the atom that it is bonded to."], "notes_on_the_results": {"notes": ["Relaxed Be₄Si₂O₇(OH)₂: space group Cmc2_1, 34 atoms in the primitive cell, 9.58 Å³ per atom, 2.43 g/cm³", "Neighbours: Be1 and Be2 have 4 O at 1.65 to 1.69 Å [BeO₄ tetrahedron, angles 106 to 114°]. H1 and H2 have 1 O at 0.97 Å, and face 1 O at 2.51 to 2.59 Å (O–H···O 177 to 180°). Si has 4 O (1 at 1.64, 2 at 1.65 and 1 at 1.66 Å) [SiO₄ tetrahedron]. O1 and O2 have 1 H at 0.97 Å and 2 Be at 1.65 to 1.66 Å (Be–O–Be 141 to 142°). O3 has 2 Si at 1.64 Å (146° apart). O4, O5 and O6 have 1 Si at 1.65 to 1.66 Å and 2 Be at 1.66 to 1.69 Å. The shortest Be–Be distance is 2.83 Å, Be–Si 2.84 Å and Si–Si 3.13 Å.", "Formation energy: −2.317 eV per atom, from hcp Be (space group P6_3/mmc), H₂ molecules, Si (space group Fd-3m) and O₂ molecules.", "Magnetism: no moments survive from a start with parallel spins.", "Band gap (RPBE): 5.78 eV, indirect, from a point near k = (0.51, 0.18, 0.38) to Γ. The least direct gap is 5.90 eV, at Γ. Here k is in the reciprocal axes of the conventional cell."]}, "run_times": {"this_calculation": ["The learned potential PET-MAD, first guess at the structure, which DFT may not use (34 atoms): 13 s on 4 vCPUs (AMD EPYC).", "RPBE single point, 2 runs (34 atoms): 12 s (32 k-points, spin-polarised) and 20 s (120 k-points) on 4 vCPUs (AMD EPYC).", "RPBE relaxation (34 atoms, 32 k-points, 9 steps): 17 s on 4 vCPUs (AMD EPYC).", "RPBE single point with band energies (34 atoms, 32 k-points, bands at 58 k-points): 15 s on 16 vCPUs (Intel Xeon).", "RPBE single point with band energies (34 atoms, 32 k-points, bands at 19 k-points): 11 s on 4 vCPUs (AMD EPYC).", "Together these used 8.9 vCPU-minutes."]}}